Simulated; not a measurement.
{"formula": "Ba5Al5Sn", "space_group": "P-6m2", "property": "vacancy", "of": {"defect": "Al vacancy", "site": ["Al", "2g", 0, 0, 0.3256], "charge": 0}, "method": {"name": "r²SCAN supercell, relaxed in a fixed cell", "program": "dft", "known_error": "In 25 pure metals the vacancy's energy was 0.3 eV from the measured one on average and up to 1.1 eV off; no alloy or metallic compound was checked, and of magnetic compounds only two oxides, whose O vacancies were 0.3 and 0.9 eV too high."}, "notes": ["It is in a supercell of 66 atoms that repeats every 10.5 Å.", "Its cell was run without spin, so no moment was looked for.", "In the compound the chemical potential of Al is at most its element's, and wherever it is lower, the vacancy costs less by as much.", "An element's sites are numbered in the order in which the structure lists them.", "The values leave out spin–orbit coupling."], "values": {"formation_energy_with_its_atom_put_in_its_element_eV": 1.09, "the_same_with_no_atom_moved_eV": 1.28, "element_as": "fcc Al (space group Fm-3m)", "change_of_net_moment_muB": null}, "structure": {"cell": {"a": 6.062, "c": 11.252}, "sites": [["Ba", "1a", 0, 0, 0], ["Ba", "2h", "1/3", "2/3", 0.3277], ["Ba", "2i", "2/3", "1/3", 0.2006], ["Al", "2g", 0, 0, 0.3256], ["Al", "3k", 0.8221, 0.1779, 0.5], ["Sn", "1c", "1/3", "2/3", 0]], "relaxed_in": "r²SCAN", "starting_structure": "a calculated one from the Materials Project"}, "ground_state": {"method": "r²SCAN", "program": "dft", "energy_above_hull_meV_per_atom": 0, "magnetic_order": "none"}, "notes_on_the_results": {"notes": ["Of the sites that DFT relaxed, the cheapest is Al1.", "Relaxing moves the nearest atoms: 3 Al by 0.10 Å inwards.", "A learned potential (PET-OMat) gave DFT its first guesses, and found no other low minimum by pushing the atoms around this vacancy. Also relaxed: Al2, 0.16 eV higher (its largest move is Al's 0.50 Å and its shortest new contact is Al–Al at 2.93 Å). That comparison is only on the relaxation's coarser k-points."]}, "run_times": {"this_property": ["The learned potential PET-OMat, relaxations of a supercell with a vacancy (65 atoms, 2 defect positions): 53 s on 16 vCPUs (AMD EPYC).", "r²SCAN relaxation in a fixed cell, 4 runs (18 k-points): from 34 s (66 atoms, 5 steps) to 2.2 min (65 atoms, 5 steps) on 16 vCPUs, summing to 6.7 min.", "r²SCAN single point, 4 runs: from 21 s (11 atoms, 648 k-points) to 3.4 min (65 atoms, 108 k-points) on 16 vCPUs (Intel Xeon), summing to 4.9 min.", "r²SCAN single point (11 atoms, 108 k-points): 13 s on 4 vCPUs (Intel Xeon).", "Together these used 3.3 vCPU-hours.", "Its runs, timed or not, include those on the perfect crystal, but not any shared ones behind its element's energy."]}}